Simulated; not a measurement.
{"formula": "Sc4As3Se", "space_group": "Cmmm", "property": "electric field gradients and quadrupole couplings", "method": {"name": "r²SCAN", "program": "dft", "known_error": "In our tests on 74 crystals, 83 quadrupole couplings of various elements lay typically 10% from the measured ones, and within 25% four times in five, though small ones can be far off."}, "notes": ["The gradients are for atoms at rest. Vzz is the tensor's principal value of largest size. A coupling is the size of eQVzz/h, for the isotope's tabulated quadrupole moment Q (Stone, IAEA, INDC(NDS)-0833, 2021). A site's number counts its element's sites in the structure's order."], "caution": "Some of these results are doubtful; see the notes after them.", "values": {"sites": {"Sc1": {"Vzz_1e21_V_per_m2": -1.23, "asymmetry": 0.13, "isotope": "45Sc", "quadrupole_coupling_size_MHz": 6.53, "highest_NQR_line_MHz": 1.4}, "Sc2": {"Vzz_1e21_V_per_m2": 1.17, "asymmetry": 0.0, "isotope": "45Sc", "quadrupole_coupling_size_MHz": 6.24, "highest_NQR_line_MHz": 1.34}, "As1": {"Vzz_1e21_V_per_m2": 0.31, "asymmetry": 0.92, "Vzz_axis": "along a", "isotope": "75As", "quadrupole_coupling_size_MHz": 2.31, "highest_NQR_line_MHz": 1.31}, "As2": {"Vzz_1e21_V_per_m2": 0.37, "asymmetry": 0.05, "Vzz_axis": "at 19° to its shortest bond (to Sc)", "isotope": "75As", "quadrupole_coupling_size_MHz": 2.78, "highest_NQR_line_MHz": 1.39}, "Se": {"Vzz_1e21_V_per_m2": -0.9, "asymmetry": 0.29}}}, "structure": {"cell": {"a": 7.749, "b": 10.932, "c": 3.865}, "sites": [["Sc", "4g", 0.2578, 0, 0], ["Sc", "4j", 0, 0.2533, 0.5], ["As", "2c", 0.5, 0, 0.5], ["As", "4e", 0.25, 0.25, 0], ["Se", "2d", 0, 0, 0.5]], "relaxed_in": "r²SCAN", "starting_structure": "a calculated one from the Alexandria database"}, "ground_state": {"method": "r²SCAN", "program": "dft", "energy_above_hull_meV_per_atom": 1, "magnetic_order": "none"}, "notes_on_the_results": {"notes": ["At As2, a coarser mesh of k-points changes the gradient by 13%.", "By Löwdin's projections, As1's p orbital along the axis of Vzz holds 1.39 electrons, and the two across it 1.38 each on average; As2's p orbital along the axis of Vzz holds 1.40 electrons, and the two across it 1.39 each on average. These counts move charge from anions to cations, so they compare only between sites with like neighbours, and to about 0.03 electron. In our tests an imbalance of under 0.2 electron followed the gradient poorly.", "At Sc1, Sc2 and Se, a coarser mesh of k-points may change the gradient by up to a quarter, or by 0.04 × 10²¹ V/m² where it is small.", "Where the asymmetry is near 1, Vzz's sign and axis say little."]}, "run_times": {"this_property": ["r²SCAN single point with electric field gradients, 2 runs (8 atoms): 10 s (1,152 k-points) and 19 s (2,448 k-points) on 16 vCPUs (AMD EPYC).", "r²SCAN single point (8 atoms, 600 k-points): 26 s on 4 vCPUs (AMD EPYC).", "Together these used 9.5 vCPU-minutes."]}}